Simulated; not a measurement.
{"film": "amorphous Ga–Zn oxide (Ga:Zn = 1:5)", "defect": "one H in an oxygen vacancy", "method": "Plane-wave PAW DFT in VASP 6.6.1, with the potentials In_d, Ga_d_GW, Zn, O and H, at 450 eV, in a periodic amorphous cell of about 72 metal atoms, made self-consistent at the one k-point (¼, ¼, ¼). Each run begins with a rough one in PBEsol, which in a charged cell gives a BRMIX warning, as it starts from neutral atoms. Every run is a single point at a structure that r²SCAN relaxed in our DFT code, in a cell that a learned potential had quenched. A defect's structure is a minimum from a search about one site. It needn't be the lowest there, nor its charge the stable one. The cell has one defect for about 100 O, and a uniform background cancels any charge. Its O are matched to the perfect film's by the least movement, which also names any vacant site, and a distance from the defect is from the nearest of that site and its H. r²SCAN and LAK are meta-GGAs, and HSE06 is a screened hybrid. A quadrupole coupling, as NMR sees it, is C_Q = eQV_zz/h, where V_zz is the largest principal value in size of the electric field gradient at the nucleus, with the atoms at rest and no spin. η is that tensor's asymmetry, from 0 to 1, and near 1 the sign of C_Q means little. Q is 2.85783 for ²H, −25.58 for ¹⁷O, 772 for ¹¹⁵In, 107 for ⁷¹Ga and 122 for ⁶⁷Zn, in mb (Pyykkö, Mol. Phys. 116, 1328, 2018), the last good to 8%. The cores are frozen, so their polarisation is left out. The atoms described are any H, any hydroxyl's O, the nearest metal to any H on metal and, where electrons are trapped, the nearby metal or pair of metals whose spheres gain most s electrons in r²SCAN. Beside an H, those must also match the metals that hold the electrons in our DFT code. If that leaves no O or no metal, the most changed one is added, which is that within 4 Å whose 1s level the defect moves most, up or down. In, Ga and Zn count as bonded to O within 2.65, 2.35 and 2.5 Å, and to H within 2.45, 2.2 and 2.25, and H to O within 1.3.", "film's_making": "The film is modelled by 7 cubic, periodic and stoichiometric cells of 150 atoms, with no surface and no hydrogen of their own. A learned potential cooled each from a melt, at 30 K/ps from 1,900 to 700 K, at no pressure. Most compositions were cooled more slowly, but those like this one then tend to crystallise. 1 more of this film's cells was dropped for beginning to crystallise. r²SCAN relaxed the cells to zero pressure, though a cube keeps a shear stress of about 1 GPa, and aged them: it put a vacancy (neutral, and +2) or a proton at each O, or a hydride beside each metal atom, relaxed, undid that and relaxed again, and kept any form that was over 0.04 eV lower with no O–O or metal–metal bond. A wider search can still find lower ones. A sputtered or ALD film isn't made so, and its structure may differ.", "known_errors": "Against PySCF's r²SCAN with all electrons in 11 small molecules, the gradients at In, Ga and Zn were on average 10 to 12% too small with the usual potentials, and 2 to 4% with semicore ones, which free the next s and p shells. With either they were about 4% too small at O, and 3% too large at H. In four cells of amorphous InGaZnO₄, semicore potentials raised In's by 10%, Ga's by 9% and Zn's by 4%. No value here is corrected for that. In five defects' cells with the usual potentials, a cutoff of 600 eV or four k-points moved an element's in r²SCAN by under 1% on average. No larger cell was tried, and no second code has repeated a film.", "lab_check": "Against seven measured couplings of Zn, Ga and O in crystalline oxides and hydroxides, r²SCAN's median miss was 20%, which misses our bar of 15%, LAK's 20% and HSE06's 18%. r²SCAN's were 20 to 26% too small at three Ga, 43% at the one Zn, and up to 17% too large at three O. With semicore potentials, which we tried afterwards, its median miss was 18%. We found none at In or H, or in a film.", "series": "Quadrupole couplings: single H atoms in oxygen vacancies in amorphous Ga–Zn oxide (Ga:Zn = 1:5)", "cell": {"name": "cell 3, site 119", "atoms_with_no_defect": "Ga12 Zn60 O78", "side_Å": 12.41, "film's_density_g/cm³": 5.27}, "charge": "+1", "hydrogen_is": "H on metal", "metals_about_the_vacant_site_in_the_perfect_film": "GaZn2", "atoms_within_4_Å_of_the_defect_or_described_below,_by_their_numbers_in_this_cell,_xyz_in_Å": "the vacant site: 0.28 0.18 0.13; H 149: 0.00 0.00 0.00; Ga 6: -1.33 0.49 0.83; Zn 17: 0.63 -1.02 -1.34; Zn 65: 1.40 2.32 0.32; O 135: -0.99 0.28 2.64; O 134: -1.07 -1.51 -2.14; O 81: -2.82 -0.59 0.38; O 133: -1.77 2.25 0.55; O 122: 0.68 2.80 -1.28; O 94: 1.83 2.00 2.02; O 93: 1.90 -0.01 -2.50; Zn 51: 1.02 0.78 3.24; O 146: 1.98 -2.40 -1.03; Zn 57: -2.92 -1.20 -1.60; Zn 40: -1.24 3.22 -1.08; Zn 53: 2.37 1.89 -2.30; O 78: 3.65 1.66 -0.14; Zn 23: -1.25 -1.61 3.15; O 140: -1.57 -3.01 1.93", "nuclei": [{"nucleus": "²H of atom 149", "is": "an H on metal", "neighbours_(and_how_many_O_each_metal_has)": "Ga at 1.65 Å (3 O), Zn at 1.79 Å (3 O); nearest O at 2.83 and 2.83 Å", "C_Q_MHz": {"r²SCAN": 0.079, "LAK": 0.082, "HSE06": 0.082}, "η": {"r²SCAN": 0.14, "LAK": 0.14, "HSE06": 0.14}}, {"nucleus": "¹⁷O of atom 94", "is": "the most changed O within 4 Å", "neighbours_(and_how_many_O_each_metal_has)": "Zn at 1.78 Å (3 O), Zn at 1.91 Å (4 O), Zn at 1.91 Å (4 O)", "from_the_defect_Å": 3.05, "in_the_perfect_film": "Zn at 1.87 Å (4 O), Zn at 1.89 Å (4 O), Zn at 1.90 Å (4 O)", "moved_from_there_Å": 0.1, "in_the_perfect_film_in_r²SCAN": {"C_Q_MHz": 2.65, "η": 0.37}, "C_Q_MHz": {"r²SCAN": 3.88, "LAK": 3.56, "HSE06": 4.02}, "η": {"r²SCAN": 0.82, "LAK": 0.88, "HSE06": 0.8}}, {"nucleus": "⁷¹Ga of atom 6", "is": "the nearest metal to an H on metal", "neighbours": "O at 1.83, 1.85 and 1.90 Å; H at 1.65 Å; nearest metal Ga at 3.09 Å", "from_the_defect_Å": 1.65, "in_the_perfect_film": "O at 1.80, 1.85, 1.87 and 1.92 Å; nearest metal Zn at 3.04 Å", "moved_from_there_Å": 0.06, "in_the_perfect_film_in_r²SCAN": {"C_Q_MHz": 12.5, "η": 0.89}, "C_Q_MHz": {"r²SCAN": -7.8, "LAK": -7.7, "HSE06": -8.3}, "η": {"r²SCAN": 0.8, "LAK": 0.81, "HSE06": 0.84}}], "other_atoms_within_4_Å": {"columns": "the atom (and its neighbours), its distance from the defect in Å, C_Q in MHz in the perfect film in r²SCAN, the same here in r²SCAN, LAK and HSE06, and η here in r²SCAN", "rows": ["Zn 17 (3 O and 1 H, was 4 O) 1.79 -16.3 -18.7 -18.9 -19.4 1.00", "Zn 65 (3 O, was 4 O) 2.42 37.7 -58.7 -58.1 -62.9 0.26", "O 135 (GaZn3) 2.81 2.85 2.70 2.55 2.80 0.36", "O 134 (GaZn3) 2.83 2.01 -2.09 1.98 -2.13 0.96", "O 81 (Ga2Zn2) 2.91 2.18 -2.40 -2.31 -2.51 0.88", "O 133 (GaZn2) 2.91 4.90 4.87 4.51 5.07 0.42", "O 122 (Zn4) 3.00 3.62 3.53 3.29 3.65 0.84", "O 93 (Zn4) 3.09 -1.74 -1.34 -1.25 -1.39 0.52", "Zn 51 (4 O) 3.25 27.7 -25.7 -25.9 -27.0 0.95", "O 146 (Zn4) 3.28 2.15 2.60 2.58 2.64 0.41", "Zn 57 (4 O) 3.53 -21.6 -22.5 -22.8 -23.7 0.33", "Zn 40 (4 O) 3.60 21.3 16.7 17.2 17.3 0.19", "Zn 53 (4 O) 3.63 -22.4 -25.9 -26.3 -27.0 0.81", "O 78 (Zn4) 3.69 1.99 1.75 1.85 1.75 0.65", "Zn 23 (4 O) 3.75 27.3 26.5 27.1 27.2 0.44", "O 140 (Zn3) 3.91 4.81 4.63 4.27 4.82 0.39"]}, "run_times": ["r²SCAN ground state, with core levels and field gradients, in VASP, 2 runs (150 atoms): 329 to 393 s each on 16 vCPUs (AMD EPYC).", "LAK ground state, with core levels and field gradients, in VASP (150 atoms): 480 s on 16 vCPUs (Intel Xeon).", "HSE06 ground state, with core levels and field gradients, in VASP (150 atoms): 2,481 s on 16 vCPUs (AMD EPYC)."]}